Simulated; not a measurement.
{"fragment": "SiH2N(C(CH3)(NCH3))(CH3)", "formula": "SiC4H11N2", "face": "CoSi₂(111)", "about": "Part of a network of reactions for the thermal atomic layer deposition of CoSi2 on itself. The slab was cut from the crystal at rev-vdW-DF2's lattice (a = 5.349 Å), and is 10.7 Å thick, with its lowest 50% of atoms held and Si outermost. In rev-vdW-DF2 it had the lowest surface energy of 18 endings of 9 low-index faces that aren't polar, each in its smallest cell, at chemical potentials midway between those of the film's equilibria with its two neighbouring solids. In rev-vdW-DF2's tests of this slab with Cl, CO and an adatom, a finer k-mesh than the energies' moved an energy of adsorption by up to 0.02 eV (1.6%), a wider cell (where the site was the same) by 0.01 eV (1.2%), and more held layers by 0.09 eV (7.5%), where the percentages are of those energies' mean size.", "method": "Plane-wave PAW DFT. rev-vdW-DF2 made the structures and vibrations, from starts that learned potentials proposed, and r²SCAN+rVV10, optB88-vdW and RPBE are single points on those structures. optB88-vdW is close kin to rev-vdW-DF2, so their agreement shows little, and RPBE has no dispersion, so it binds large fragments too weakly. A star marks what is adsorbed. Each fragment is alone in its cell on a clean face, where a film that grows is crowded and rough. Energies are electronic, with no zero-point energy unless they say so. The slab is Co36Si72, with its lowest 54 atoms held, in a cell of 1.12 nm² by 27.5 Å, with a dipole correction. Its k-mesh is 2×2 shifted for structures and 3×3 shifted for energies, which are extrapolated from a Gaussian smearing of 0.2 eV. Each energy had a search for lower electronic states. rev-vdW-DF2's also tested for a magnet, and the other methods have spin only where it found one. Free molecules and solids were relaxed in rev-vdW-DF2 too, in cells and meshes of their own, and each method has one cutoff for them and the slab. Atoms count as bonded within 1.22 times the sum of their covalent radii plus 0.1 Å, and hollows of different stacking aren't told apart. Wavenumbers are with the slab held still, so by the reduced mass the stretch of a bond to one of its atoms is too low, by up to about half where that atom is much the lighter.", "search": "The learned potential PET-MAD relaxed 112 starts, which were made by docking it at random sites. It then tried 96 changes to the lowest. Another learned potential relaxed 144 more starts. DFT relaxed 3 of the proposed structures.", "known_errors": ["Against 9 binding energies of H, O and small molecules on Ru, Rh and Ir, derived from measurements, the mean absolute error was 0.33 eV (29% of the mean size) in rev-vdW-DF2, 0.49 (43%) in r²SCAN+rVV10, 0.33 (29%) in optB88-vdW and 0.29 (25%) in RPBE. In rev-vdW-DF2, all of them were too strong. RPBE's error is mostly that of NH₃ and two alkanes, which it binds too weakly or not at all. In rev-vdW-DF2, 7 differences between them of over 0.2 eV (0.61 on average) were 25% off, and 100% had the right sign. So rev-vdW-DF2 missed our pass mark (0.2 eV and 25%, with differences under 50% off and 85% right in sign). Trends between faces are barely tested. No measured case had a halogen, a precursor or a large ligand, or was on Mo or a compound.", "A random 75 early fragments were searched again, about three times as hard and from another seed. In rev-vdW-DF2 that found a state over 0.1 eV lower (3% of a mean formation energy) in 6 of them, by at most 0.8 eV. The larger ones among them had had about 50 to 65 starts on PET-MAD, where later ones have 112."], "first_starts_that_became_something_else_on_PET-MAD": {"SiHN(C(CH3)(NCH3))(CH3)* + H*": 7, "[CH3][N]1[SiH2]2[N]([CH3])[C]12[CH3]*": 2, "[CH3][N]1[SiH]2[N]([CH3])[C]12[CH3]* + H*": 2, "CH3CNCH3* + SiH2NCH3*": 1, "others": 1}, "formation_energy_eV": {"reaction": "4 CH4(g) + 2 NH3(g) + SiH4(g) → SiH2N(C(CH3)(NCH3))(CH3)* + 7.5 H2(g)", "rev-vdW-DF2": 1.95, "r²SCAN+rVV10": 2.22, "optB88-vdW": 1.9, "RPBE": 4.34, "range": "2.44 eV, 94% of their mean size (0.32 eV without RPBE)", "signs": "agree"}, "in_rev-vdW-DF2": {"bonded": "N to 1 Si; Si to 1 Co and 2 Si", "bonds_to_the_slab_Å": {"N5–Si(s)": [1.89], "Si16–Co(s)": [2.27], "Si16–Si(s)": [2.76, 2.87]}, "own_bonds_Å": {"C1–N5": 1.46, "N5–C6": 1.35, "C6–C7": 1.5, "C6–N11": 1.33, "N11–C12": 1.46, "N11–Si16": 1.86, "Si16–H17": 1.51, "Si16–H18": 1.5}, "bader_charge_e": -0.14, "bader_charges_e": {"C1": 0.31, "N5": -1.36, "C6": 1.03, "C7": 0.01, "N11": -1.39, "C12": 0.32, "Si16": 1.98}, "work_function_eV": {"clean": 5.15, "with_it": 3.8}, "d_band_centre_of_the_bonded_atoms_when_clean_eV": -1.26, "largest_move_of_a_slab_atom_Å": 0.21, "poses_and_their_eV_above_it_on_the_structures_mesh": [["N to 1 Si; Si to 1 Co and 2 Si", 0.0], ["N to 1 Co and 1 Si; Si to 1 Co and 3 Si", 0.2], ["N to 1 Si (×2); C to 1 Co; Si to 1 Co and 2 Si", 0.69]], "structure_Å": "C1 0.00 0.00 2.55; H2 0.57 0.86 2.15; H3 0.06 0.01 3.65; H4 -1.05 0.13 2.26; N5 0.46 -1.28 2.02; C6 1.44 -1.92 2.71; C7 2.42 -1.16 3.55; H8 2.25 -1.33 4.62; H9 2.38 -0.09 3.34; H10 3.44 -1.51 3.32; N11 1.51 -3.24 2.62; C12 2.62 -3.97 3.22; H13 2.65 -3.82 4.31; H14 3.59 -3.67 2.78; H15 2.48 -5.04 3.03; Si16 0.11 -4.13 1.78; H17 -1.04 -3.51 2.54; H18 0.32 -5.50 2.36; Si(s) 0.16 -1.65 0.19; Co(s) 0.18 -3.86 -0.48; Si(s) -1.77 -5.02 -0.03; Si(s) 2.11 -5.03 -0.07"}, "run_times": ["a search for a fragment's poses with the learned potential PET-MAD (126 atoms): 1,363 s on 16 vCPUs (AMD EPYC).", "relaxations with a learned potential, and not DFT (126 atoms): 32 s on one shared H100.", "rev-vdW-DF2 relaxation of a slab, 4 runs (108 to 126 atoms): 32 to 160 s each on 16 vCPUs (AMD EPYC).", "rev-vdW-DF2 single point on a slab, with a search for lower electronic states, 3 runs (108 to 126 atoms): 19 to 477 s each on 16 vCPUs (AMD EPYC).", "r²SCAN+rVV10 single point on a slab, with a search for lower electronic states, 2 runs (108 to 126 atoms): 115 to 212 s each on 16 vCPUs (AMD EPYC).", "optB88-vdW single point on a slab, with a search for lower electronic states, 2 runs (108 to 126 atoms): 45 to 88 s each on 16 vCPUs (AMD EPYC).", "RPBE single point on a slab, with a search for lower electronic states, 2 runs (108 to 126 atoms): 34 to 68 s each on 16 vCPUs (AMD EPYC).", "rev-vdW-DF2 force constants of an adsorbate by finite differences in the DFT code, 3 runs (126 atoms): 889 to 1,611 s each on 16 vCPUs (AMD EPYC, Intel Xeon)."]}